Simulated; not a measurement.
{"formula": "CsCrSnSe4", "space_group": "Pm", "property": "band gap", "method": {"name": "HSE06, without phonons or spin–orbit coupling, but for the values that name the coupling", "program": "dft", "known_error": "In our tests on 44 magnetic insulators of 3d metals, HSE06 missed the measured gap, mostly an edge of absorption, by 0.7 eV on average, and was usually too wide."}, "notes": ["Whether the gap is direct is judged in the zone of the magnetic cell, which is twice as large as the crystal's primitive cell and folds its bands.", "HSE06 can open a false gap in a magnetic chalcogenide, pnictide or intermetallic compound of V, Cr, Fe, Co or Ni that is really a metal, or make a real gap far too wide: in one of our tests three times the measured one.", "That is with the moments along c, and is only an estimate, since a magnet's band edges may be other states in the two methods.", "The remaining notes are on the crystal's structure and ground state.", "r²SCAN+rVV10 can choose the wrong magnetic order, or give one to a crystal that really has none."], "values": {"band_gap_eV": 1.1, "gap_type": "indirect", "least_direct_gap_eV": 1.51, "band_gap_with_spin_orbit_eV": 1.02}, "structure": {"cell": {"a": 6.485, "b": 3.845, "c": 8.824, "beta": 105.09}, "sites": [["Cs", "1a", 0, 0, 0], ["Cr", "1a", 0.1329, 0, 0.5044], ["Sn", "1b", 0.6348, 0.5, 0.5051], ["Se", "1a", 0.5135, 0, 0.6816], ["Se", "1a", 0.7506, 0, 0.3272], ["Se", "1b", 0.0431, 0.5, 0.6699], ["Se", "1b", 0.2276, 0.5, 0.3403]], "relaxed_in": "r²SCAN+rVV10", "starting_structure": "a calculated one, made by putting other elements into a structure from the Materials Project or the Crystallography Open Database and relaxing it with the learned potential PET-OMat"}, "ground_state": {"method": "r²SCAN+rVV10", "program": "dft", "energy_above_hull_meV_per_atom": 0, "band_gap_eV": 0.79, "band_gap_with_spin_orbit_eV": 0.7, "magnetic_order": "antiferromagnetic"}, "notes_on_the_results": {"notes": ["The gap with spin–orbit coupling is HSE06's, less the 0.08 eV that the coupling takes from the gap in r²SCAN+rVV10 on this structure."]}, "run_times": {"this_property": ["HSE06 single point with band energies (14 atoms, 18 k-points, bands at 7 k-points, spin-polarised): 58 s on 16 vCPUs (AMD EPYC).", "PBEsol+U single point (14 atoms, 8 k-points, spin-polarised): 19 s on 4 vCPUs (Intel Xeon).", "HSE06 single point (14 atoms, 18 k-points, spin-polarised): 36 s on 16 vCPUs (Intel Xeon).", "Together these used 26 vCPU-minutes."]}}